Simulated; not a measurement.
{"formula": "AuInS", "space_group": "P2_1/c", "property": "point defect", "of": {"defect": "S vacancy"}, "method": {"name": "HSE06 supercell at one k-point, with the atoms held where r²SCAN left them after a search in PBEsol, and corrected for its size", "program": "VASP 6.6.1, with our DFT code for the band gap and the permittivities, and pydefect 0.10.1 for the correction", "known_error": "Seven anion vacancies' levels were 0.5 eV from measured ones on average."}, "notes": ["Charges from +2 to 0 were calculated, in a supercell of 48 atoms whose images lie 9.9 Å apart. There, at one mean-value k-point, away from Γ, VASP relaxed seven defect structures with PBEsol, and then, with r²SCAN, the best at each charge that the defect held. A relaxation stops, often at its first step in the second functional, once it is predicted to gain under 4 meV more in the first or 8 meV in the second, and that gain is counted. One that runs out of steps may have up to 50 meV left. The size correction (after Kumagai and Oba) uses a static permittivity of 12 to 25 by axis.", "VASP then ran HSE06 on three of the defect's structures and on the perfect cell, with the atoms held. Those are the states that were stable in r²SCAN or might become so, and the hybrid hasn't tested any other charge. The valence-band top is the perfect cell's highest level, moved by r²SCAN's step from its k-point to the true top, and the gap of 1.4 eV is HSE06's by our DFT code. These values leave out spin–orbit coupling, which hardly changes the ground state's gap.", "The remaining notes are on the crystal's structure and ground state.", "The gap in r²SCAN is typically 20 to 30% too narrow, by our tests."], "caution": "Some of these results are doubtful; see the notes after them.", "values": {"host_band_gap_eV": 1.39, "stable_charges": [2, 0], "further_charges_may_be_stable": true, "transition_levels": [{"charges": "+2/0", "above_valence_band_eV": 0.73, "below_conduction_band_eV": 0.66}]}, "structure": {"cell": {"a": 6.608, "b": 6.419, "c": 7.206, "beta": 114.58}, "sites": [["Au", "4e", 0.2342, 0.2417, 0.2561], ["In", "4e", 0.3674, 0.6139, 0.1963], ["S", "4e", 0.1397, 0.6263, 0.8017]], "relaxed_in": "r²SCAN", "starting_structure": "a calculated one from the Alexandria database"}, "ground_state": {"method": "r²SCAN", "program": "our DFT code", "energy_above_hull_meV_per_atom": 42, "magnetic_order": "none"}, "notes_on_the_results": {"notes": ["As the Fermi level rises through the gap, the defect's charge goes from +2 to 0. (+2/0) lies 0.73 eV above the valence-band top and 0.66 eV below the conduction-band bottom. It takes more than one electron at once (negative U), and there the charge +1 lies 0.25 eV higher. No negative state was found to be stable in the gap.", "Counting from the valence-band top, the study from r²SCAN's energies, in the same gap, has (+2/0) at 0.69 eV.", "At a charge of +2, its 2 nearest Au (at first 2.49 Å away) move about 0.2 Å outwards, and its 2 nearest In (at first 2.56 to 2.61 Å away) move by 0.2 to 0.7 Å outwards. At a charge of 0, its 2 nearest Au (at first 2.49 Å away) move about 0.05 Å outwards, and its 2 nearest In (at first 2.56 to 2.61 Å away) move by 0.2 to 0.8 Å inwards.", "No run was made at a negative charge, since the search stops where PBEsol shows no level of the defect's own for more electrons, so such a state isn't ruled out."]}, "run_times": {"this_property": ["Our DFT code, r²SCAN single point (12 atoms, 36 k-points): 12 s on 4 vCPUs (Intel Xeon).", "Our DFT code, HSE06 single point with band energies (12 atoms, 64 k-points, bands at 7 k-points): 3.3 min on 16 vCPUs (AMD EPYC).", "Our DFT code, r²SCAN single point with band energies (12 atoms, 80 k-points, bands at 4 k-points): 20 s on 4 vCPUs (Intel Xeon).", "Our DFT code, r²SCAN DFPT Γ-point phonons, permittivity and Born charges with their ground state (12 atoms, 90 k-points, 7×7×7 k-mesh for the density and further k-points of its own for the field's response): 2.1 min on 16 vCPUs (AMD EPYC).", "pydefect, finite-size charge corrections, 8 runs: 1 to 4 s each on 4 vCPUs, summing to 19 s.", "Its runs, timed or not, include those on the perfect crystal, and the semilocal search for the defect's structures."]}}